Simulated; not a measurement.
{"formula": "CsKUS3", "space_group": "C2/c", "property": "relaxed structure and formation energy", "method": {"name": "r²SCAN+rVV10", "program": "dft", "known_error": "On compounds of Pa to Cm in our tests, with or without rVV10, it missed over 50 measured formation enthalpies by 0.07 to 0.08 eV per atom and 147 volumes by 2.2% on average. Its competing phases and elements may have used any of our builds. Put on one zero, their energies agreed within 0.13 meV per atom in nine of ten, but about one magnetic run in fifty ended in another state."}, "notes": ["A learned potential took the relaxation's first steps, and DFT finished it. No distortion of lower symmetry was looked for, except any that an order of spins or orbitals brings, so the crystal may be unstable against one.", "The values with spin–orbit coupling rest on a further run, with no atom moved and the spins started along c. All the others leave it out. With Pa to Cm we haven't tested the coupling's effect on the formation energy against measurement, and it can differ much between functionals and between programs.", "The hull is built from a list of measured and predicted phases of these elements, in the same method. Most of those were relaxed by a learned potential and then loosely by DFT, which in a few left the potential's cell as it was.", "In our tests the cohesive energies of Th to Cm missed by up to 1 eV per atom.", "A label such as S1 counts that element's sites, in the structure's order.", "The formation energy is relative to bcc Cs, bcc K, α-U and orthorhombic S₈.", "Our list of phases has no other structure of this formula, so none was compared.", "A partly filled 5f shell has several states in r²SCAN, and a calculation can end in one that is up to 0.1 eV per atom above the lowest, with another gap and another ranking of the magnetic orders.", "The moments on uranium are the spins alone, without the orbital moment, which opposes the spin and is usually as large or larger. The real moments on uranium, and their order, may be quite different, or they may vanish.", "Uranium has no stable isotope, so this crystal is radioactive.", "With spin–orbit coupling a gap in r²SCAN+rVV10 is usually too narrow, so it needn't be nearer the real one than the gap without.", "r²SCAN+rVV10 can choose the wrong magnetic order, or give one to a crystal that really has none."], "caution": "Some of these results are doubtful; see the notes after them.", "structure": {"cell": {"a": 7.43, "b": 15.386, "c": 7.268, "beta": 104.44}, "sites": [["Cs", "4e", 0, 0.2537, 0.25], ["K", "4e", 0, 0.5828, 0.25], ["U", "4e", 0, 0.9449, 0.25], ["S", "4e", 0, 0.7808, 0.25], ["S", "8f", 0.2183, 0.0503, 0.5026]], "relaxed_in": "r²SCAN+rVV10", "before_relaxation": {"source": "a calculated one from the Alexandria database", "space_group": "C2/c", "cell": {"a": 7.737, "b": 15.352, "c": 7.351, "beta": 99.53}, "sites": [["Cs", "4e", 0, 0.2502, 0.25], ["K", "4e", 0, 0.5812, 0.25], ["U", "4e", 0, 0.9478, 0.25], ["S", "4e", 0, 0.7829, 0.25], ["S", "8f", 0.2179, 0.0359, 0.5037]]}}, "values": {"formation_energy_eV_per_atom": -1.626, "energy_above_hull_meV_per_atom": 87, "cohesive_energy_eV_per_atom": 4.45, "band_gap_eV": 0.69, "gap_is_direct": true, "least_direct_gap_eV": 0.69, "density_g_per_cm3": 4.18, "volume_Å3_per_atom": 33.53, "magnetic_order": "ferromagnetic", "kind_of_order_is_decided_in_this_method": false, "net_moment_μB_per_formula_unit": 2.0, "formation_energy_with_spin_orbit_eV_per_atom": -1.63, "band_gap_with_spin_orbit_eV": 0.58, "dimensions_of_bonding": 3, "is_polar": false, "nearest_neighbours_Å": {"U–S": 2.53, "K–S": 3.05, "Cs–S": 3.67}, "neighbours": {"Cs": "8 S at 3.67 to 3.85 Å [distorted CsS₈ cube]", "K": "5 S (1 at 3.05 and 4 at 3.15 Å) [distorted KS₅ trigonal bipyramid]", "U": "5 S (1 at 2.53, 2 at 2.67 and 2 at 2.71 Å) [US₅ trigonal bipyramid]", "S1": "1 U at 2.53 Å, 1 K at 3.05 Å and 4 Cs (2 at 3.67 and 2 at 3.74 Å)", "S2": "2 U at 2.67 and 2.71 Å (96° apart), 2 K at 3.15 Å and 2 Cs at 3.78 and 3.85 Å"}, "lowest_mixture_of_other_formulas": [{"formula": "Cs2US3", "space_group": "C2/m", "share_of_atoms": 0.5, "formation_energy_eV_per_atom": -1.681, "structure_is_by_analogy": true}, {"formula": "K2US3", "space_group": "C2/m", "share_of_atoms": 0.5, "formation_energy_eV_per_atom": -1.746, "structure_is_by_analogy": true}], "energy_above_that_mixture_meV_per_atom": 87}, "notes_on_the_results": {"notes": ["Through its 5 S, U shares edges with 2 U. That count leaves out Cs and K.", "The magnetic order is undecided, since the lowest states are too close to rank with confidence.", "The band gap is direct, at the zone-boundary point k = (0.5, 0.5, 0). Both edges of the gap belong to the majority spin. The conduction bands are as low at a point near k = (0.28, 1, −0.05), to within 0.01 eV. r²SCAN puts the filled 5f levels of uranium too high and the empty ones too low, so the real gap may be much wider than r²SCAN's. Here k is in the reciprocal axes of the conventional cell.", "Spin–orbit coupling changes the gap by at most a third, and on average narrows the direct gaps by under a third of the least one, so the bands are taken not to be inverted by it."]}, "run_times": {"relaxation_and_ground_state": ["The learned potential PET-OMat, first guess at the structure, which DFT may not use (12 atoms): 16 s on 4 vCPUs (Intel Xeon).", "r²SCAN+rVV10 single point, 2 runs (12 atoms): 18 s (36 k-points, light settings) and 30 s (24 k-points, spin-polarised) on 4 vCPUs (Intel Xeon).", "r²SCAN+rVV10 single point, 18 runs (spin-polarised): from 10 s (12 atoms, 40 k-points, light settings) to 3.2 min (48 atoms, 48 k-points) on 16 vCPUs, summing to 12 min.", "r²SCAN+rVV10 relaxation, with its SCF unconverged (12 atoms, 45 k-points, spin-polarised): 1.9 min on 16 vCPUs (Intel Xeon).", "r²SCAN+rVV10 relaxation (12 atoms, 45 k-points, spin-polarised, 9 steps): 12 min on 16 vCPUs (Intel Xeon).", "r²SCAN+rVV10 single point, 7 runs (spin-polarised, light settings): from 18 s (12 atoms, 36 k-points) to 72 s (24 atoms, 48 k-points) on 16 vCPUs (Intel Xeon), summing to 5.1 min.", "r²SCAN+rVV10 single point with band energies, 3 runs (12 atoms, spin-polarised): from 13 s (36 k-points, bands at 17 k-points) to 56 s (192 k-points, bands at 31 k-points) on 16 vCPUs (Intel Xeon), summing to 2.0 min.", "r²SCAN+rVV10+SOC single point with band energies, 2 runs (12 atoms, 36 k-points): 35 s (with a search for the band edges over many further k-points) and 79 s (bands at 17 k-points) on 16 vCPUs (Intel Xeon).", "Together these used 9.4 vCPU-hours."]}}